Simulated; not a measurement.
{"material": "amorphous Si₅₀B₂₅Li₂₅ oxide", "nominal_atomic_percent": {"B": 10.0, "Li": 10.0, "O": 60.0, "Si": 20.0}, "how_its_cells_were_made": "The learned potential PET-MAD-S 1.6 cooled 6 melts of about 100 atoms (starting temperature 3900 to 4300 K) at 110 to 120 K/ps, with its pressure corrected to DFT's, to 45% of their starting temperature, and then to 300 K in a few ps. VASP, in r²SCAN+rVV10 without spin, then relaxed each glass's atoms and volume at 0 K. Springs kept the hot anions from pairing. So fast a quench leaves more disorder than a real glass has, and the composition may really crystallise or unmix.", "caution": "Some of these results are doubtful; see the notes after them.", "cell": "Number 6 of 6. One cell's values scatter about the glass's.", "atoms_in_the_cell": {"B": 10, "Li": 10, "O": 60, "Si": 20}, "structure": {"method": "A learned potential's quench, last relaxed in r²SCAN+rVV10 by our DFT code.", "cubic_cell_side_angstrom": 10.843, "positions_angstrom": {"B": [[5.39, 3.38, 10.6], [5.08, 0.87, 3.0], [6.83, 6.28, 6.62], [9.46, 8.11, 9.61], [1.35, 4.7, 0.1], [6.83, 10.28, 6.66], [10.5, 3.81, 5.11], [4.77, 2.62, 5.98], [2.8, 8.06, 6.72], [3.79, 7.09, 4.58]], "Li": [[0.2, 7.34, 0.79], [4.01, 0.81, 0.31], [5.19, 6.52, 2.72], [4.17, 5.89, 10.8], [8.2, 7.95, 1.49], [3.06, 4.5, 4.54], [2.26, 6.59, 2.52], [1.65, 1.96, 8.41], [3.98, 1.9, 8.79], [6.79, 5.39, 1.26]], "O": [[5.85, 2.6, 6.8], [9.79, 4.76, 8.55], [3.02, 10.59, 4.75], [10.49, 2.2, 8.6], [3.54, 6.09, 3.74], [0.03, 3.75, 6.45], [3.18, 7.12, 5.81], [9.41, 7.94, 0.09], [10.54, 5.06, 4.52], [0.48, 6.5, 2.42], [4.08, 5.73, 8.5], [5.93, 7.16, 7.13], [1.05, 9.72, 8.88], [9.5, 2.79, 0.08], [2.9, 9.1, 2.63], [4.67, 3.49, 4.89], [6.7, 10.41, 8.01], [8.84, 6.73, 3.28], [10.07, 0.22, 4.4], [1.81, 9.47, 0.39], [5.66, 4.59, 10.81], [1.2, 0.29, 2.91], [1.77, 0.52, 6.97], [7.24, 3.5, 4.8], [0.41, 5.63, 10.53], [1.46, 5.67, 8.16], [10.51, 1.97, 2.27], [1.58, 1.95, 4.69], [3.82, 1.71, 6.22], [10.27, 7.34, 8.76], [6.8, 4.99, 7.02], [6.32, 7.48, 1.23], [8.44, 0.75, 9.62], [3.8, 0.81, 2.45], [2.88, 3.35, 8.1], [1.66, 8.75, 6.5], [5.98, 4.76, 2.82], [8.72, 9.03, 8.88], [4.76, 8.03, 4.23], [5.63, 10.54, 3.43], [2.58, 4.69, 10.34], [0.07, 0.54, 10.59], [7.74, 6.67, 5.68], [5.08, 2.18, 10.35], [8.44, 2.94, 7.16], [3.1, 7.12, 0.91], [7.96, 10.63, 5.96], [7.19, 8.6, 3.91], [5.77, 2.04, 3.06], [5.39, 7.63, 9.65], [4.46, 9.4, 0.52], [6.84, 9.7, 10.57], [1.01, 3.76, 1.0], [10.13, 2.7, 4.49], [5.77, 9.77, 5.94], [9.53, 4.52, 2.08], [2.6, 0.84, 9.83], [10.32, 10.24, 6.89], [9.47, 8.59, 5.1], [3.57, 8.24, 7.84]], "Si": [[5.79, 9.26, 4.4], [5.96, 3.52, 3.77], [4.75, 7.19, 8.25], [10.32, 3.27, 1.4], [9.45, 10.16, 5.54], [0.98, 9.96, 7.32], [1.45, 10.63, 10.16], [2.75, 4.8, 8.67], [8.32, 7.62, 4.53], [7.7, 10.19, 9.28], [9.89, 3.41, 7.67], [0.05, 5.89, 8.94], [0.17, 1.42, 3.75], [10.13, 5.7, 3.07], [7.14, 3.53, 6.42], [5.79, 8.51, 0.13], [2.66, 10.61, 3.15], [2.5, 1.02, 5.62], [3.07, 8.69, 1.06], [9.81, 1.52, 9.97]]}}, "density": {"method": "The volume that VASP's r²SCAN+rVV10 gave after the learned potential's quench.", "known_error": "It was 4% from the measured density (root mean square) in 45 oxide glasses and dense films.", "g_per_cm3": 2.21}, "thermal_conductivity": {"method": "Calculated by the harmonic theory of Allen and Feldman, in r²SCAN+rVV10 without spin, by our plane-wave PAW DFT code. That relaxed the cell's atoms again at its volume, to 0.003 eV/Å, and found its force constants by perturbation theory, at 500 eV and Γ. They were interpolated to 4×4×4 wavevectors, with the long-ranged forces of the Born charges. A mode's diffusivity sums its couplings to the others by the heat flux, and we gave that sum's delta function a Gaussian's standard deviation of 1.5 meV, which is four spacings of the lower half of the modes. The modes have Bose–Einstein statistics, and the structure is frozen at every temperature. Anharmonicity, the long free paths of sound waves, any electrons' heat and a film's interfaces are left out.", "known_error": "It usually reads low, and it failed its check on films. For about 55 bulk oxide glasses at room temperature, it gave a median 0.8 of the measured value, and 0.65 to 1.1 for eight in ten. About a quarter of those were measured as diffusivities, which we multiplied by our own heat capacities. For 19 oxide and nitride films the median was 0.8 too, but that range was 0.5 to 1.6, and it predicted the changes between one laboratory's films no better than assuming none. In–Zn and In–Ga–Zn oxides read 0.45 to 0.75, and no oxide of Hf or Zr could be checked. Other temperatures are nearly unchecked, and the cold values can be much lower still, as Si₃N₄'s was at 100 K.", "cautions": ["Some of these results are doubtful; see the notes after them."], "at_300_k_w_per_m_k": 0.826, "along_x_y_and_z_at_300_k_w_per_m_k": [0.822, 0.862, 0.793], "by_temperature_w_per_m_k": {"100 K": 0.416, "150 K": 0.572, "200 K": 0.684, "250 K": 0.765, "300 K": 0.826, "400 K": 0.909, "500 K": 0.962, "600 K": 0.997}, "notes_on_the_results": {"cautions": ["In this cell, some interpolated modes away from Γ are imaginary, and are left out."]}}, "dielectric_response": {"method": "Perturbation theory in r²SCAN+rVV10 by our DFT code, on a shifted 2×2×2 mesh, with the ions' part from the harmonic modes at Γ. One soft mode can dominate that part in a cell.", "known_error": "These weren't themselves checked against measurements. In 356 oxide cells both constants were a median 2% above those of a method in VASP, whose static constant erred by about 25% against measured oxides. That one was 1.6 to 1.8 times too high for five of nine films with much La or Zr, and only 0.4 to 0.6 of the four highest measured constants, those of Nb₂O₅, SrTa₂O₆, LaLuO₃ and a bismuth borate.", "electronic_dielectric_constant": 2.26, "static_dielectric_constant": 5.14, "mean_born_charges_e": {"B": 2.1, "Li": 1.06, "O": -1.59, "Si": 3.19}}, "notes_on_the_results": {"caution": ["In this cell, as last relaxed in r²SCAN+rVV10 by our DFT code, boron has only two neighbours within 2 Å at 1 of 10 sites. The learned potential's fast quench often leaves such atoms, which a real glass needn't have. In r²SCAN+rVV10, cells with them typically have a harmonic mode at 1,800 to 2,100 cm⁻¹, which cells without them lack."]}, "run_times": ["r²SCAN+rVV10 relaxation, perturbation theory with a field and Allen–Feldman sums in our DFT code (100 atoms): 352 s on 16 vCPUs (AMD EPYC)."]}